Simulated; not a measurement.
{"formula": "Ag2FeTeO6", "space_group": "R-3", "property": "relaxed structure and formation energy", "method": {"name": "r²SCAN+U (U = 2.5 eV on Fe)", "program": "dft", "known_error": "On oxides and halides with a U in our tests, it missed measured formation enthalpies by 0.03 eV per atom and volumes by 1% on average. Its competing phases and elements may have used any of our builds. Put on one zero, their energies agreed within 0.13 meV per atom in nine of ten, but about one magnetic run in fifty ended in another state."}, "notes": ["A learned potential took the relaxation's first steps, and DFT finished it. No distortion of lower symmetry was looked for, except any that an order of spins or orbitals brings, so the crystal may be unstable against one.", "The values with spin–orbit coupling rest on a further run, with no atom moved and the spins started along c. All the others leave it out.", "The hull is built from a list of measured and predicted phases of these elements, in the same method. Most of those were relaxed by a learned potential and then loosely by DFT, which in a few left the potential's cell as it was.", "The energies of the metals with a U, and of O₂, F₂ and Cl₂, each have a shift that is fitted to measured formation enthalpies.", "The states at the Fermi level are averaged over about 0.1 eV.", "Through its 9 O, Ag shares faces with 1 Fe and 1 Te, edges with 6 Ag, 3 Fe and 3 Te, and corners with 6 Ag. Through its 6 O, Fe shares faces with 2 Ag, edges with 6 Ag, and corners with 6 Te. Through its 6 O, Te shares faces with 2 Ag, edges with 6 Ag, and corners with 6 Fe.", "The formation energy is relative to fcc Ag, Fe's fitted energy, trigonal Te and O₂'s fitted energy.", "r²SCAN+U can choose the wrong magnetic order, or give one to a crystal that really has none."], "caution": "Some of these results are doubtful; see the notes after them.", "values": {"formation_energy_eV_per_atom": -0.883, "energy_above_hull_meV_per_atom": 109, "band_gap_eV": 0.0, "states_at_fermi_level_per_eV_per_atom": 0.6, "unenhanced_sommerfeld_coefficient_mJ_per_K2_per_mol_of_atoms": 1.42, "density_g_per_cm3": 7.14, "volume_Å3_per_atom": 11.52, "magnetic_order": "ferromagnetic", "kind_of_order_is_decided_in_this_method": true, "net_moment_μB_per_formula_unit": 6.0, "formation_energy_with_spin_orbit_eV_per_atom": -0.877, "band_gap_with_spin_orbit_eV": 0.0, "states_at_fermi_level_with_spin_orbit_per_eV_per_atom": 0.61, "dimensions_of_bonding": 3, "is_polar": false, "nearest_neighbours_Å": {"Te–O": 1.93, "Fe–O": 2.04, "Ag–O": 2.27}, "neighbours": {"Ag": "9 O (3 at 2.27, 3 at 2.73 and 3 at 2.82 Å) [3 more O at 3.19 Å]", "Fe": "6 O at 2.04 Å [FeO₆ octahedron]", "Te": "6 O at 1.93 Å [TeO₆ octahedron]", "O": "1 Te at 1.93 Å, 1 Fe at 2.04 Å and 3 Ag (1 at 2.27, 1 at 2.73 and 1 at 2.82 Å)"}, "shortest_distances_of_other_pairs_Å": {"Ag–Fe": 3.33, "Ag–Ag": 3.83}, "lowest_mixture_of_other_formulas": [{"formula": "Fe2TeO6", "space_group": "P4_2/mnm", "share_of_atoms": 0.45, "formation_energy_eV_per_atom": -1.507, "structure_is_from": "the Materials Project"}, {"formula": "Ag6TeO6", "space_group": "R-3", "share_of_atoms": 0.217, "formation_energy_eV_per_atom": -0.549, "structure_is_by_analogy": true}, {"formula": "AgTeO4", "space_group": "P2_1/c", "share_of_atoms": 0.2, "formation_energy_eV_per_atom": -0.823, "structure_is_by_analogy": true}, {"formula": "AgO", "space_group": "P2_1/c", "share_of_atoms": 0.133, "formation_energy_eV_per_atom": -0.23, "structure_is_from": "the Materials Project"}], "energy_above_that_mixture_meV_per_atom": 109}, "structure": {"cell": {"a": 5.452, "c": 13.428}, "sites": [["Ag", "6c", 0, 0, 0.252], ["Fe", "3a", 0, 0, 0], ["Te", "3b", 0, 0, 0.5], ["O", "18f", 0.0115, 0.4215, 0.2489]], "relaxed_in": "r²SCAN+U (U = 2.5 eV on Fe)", "before_relaxation": {"source": "a calculated one from the Open Quantum Materials Database", "space_group": "R-3", "cell": {"a": 5.474, "c": 13.393}, "sites": [["Ag", "6c", 0, 0, 0.2502], ["Fe", "3a", 0, 0, 0], ["Te", "3b", 0, 0, 0.5], ["O", "18f", 0.0097, 0.4176, 0.2496]]}}, "notes_on_the_results": {"notes": ["Another structure of this formula, one from Alexandria in space group P2_1/c, lies 32 meV per atom below the crystal. That structure has a formation energy of −0.915 eV per atom and 11.5 Å³ per atom, and is listed with 20 atoms in its primitive cell. On its own mesh of k-points, that structure's gap is zero in r²SCAN+U (a full calculation may find another magnetic order, and a gap that differs by about 1 eV).", "The Fe ions lie on a symmetry axis and, by a rough count from the net moment, may have their d level partly filled. Uniform strains that split it led to no clearly lower state, but no run started from a Jahn–Teller distortion that alternates from ion to ion. So r²SCAN+U could have missed a gap that needs such a distortion, or an order of the orbitals or charges.", "Occupations of the d shells' natural orbitals, out of 1 for each spin, with U = 2.5 eV on Fe: Fe, majority 1.00 × 3, 0.99 × 2 and minority 0.22 × 2, 0.12, 0.10 × 2.", "The electrons with a U may settle in several states, and this is the lowest that a search found in this cell.", "The crystal comes out as a metal with its U, which suits insulators: a U favours moments, and an order of charges or orbitals that would open a gap can be missed."]}, "run_times": {"relaxation_and_ground_state": ["The learned potential PET-OMat, first guess at the structure, which DFT may not use (10 atoms): 7 s on 4 vCPUs (Intel Xeon).", "r²SCAN+U single point, 18 runs: from 11 s (10 atoms, 98 k-points, spin-polarised) to 42 s (20 atoms, 81 k-points, spin-polarised, light settings) on 4 vCPUs (Intel Xeon), summing to 6.8 min.", "r²SCAN+U single point, 8 runs (spin-polarised): from 8 s (20 atoms, 108 k-points, light settings) to 36 s (10 atoms, 10×10×10 k-mesh) on 16 vCPUs, summing to 2.4 min.", "r²SCAN+U search for the lowest filling of the orbitals, 2 runs (10 atoms, 3×3×3 k-mesh, spin-polarised, light settings): 9 to 15 s each on 4 vCPUs (Intel Xeon).", "r²SCAN+U relaxation, 2 runs (spin-polarised, 5 steps): 13 s (10 atoms, 7×7×7 k-mesh) and 58 s (20 atoms, 500 k-points) on 16 vCPUs (Intel Xeon).", "r²SCAN+U single point with band energies, 2 runs (10 atoms, 10×10×10 k-mesh, spin-polarised): 15 s (bands at 294 k-points) and 29 s (bands at 3 k-points) on 16 vCPUs.", "r²SCAN+U single point with density of states (10 atoms, 196 k-points, 1,568-point k-mesh for the density of states, spin-polarised): 21 s on 16 vCPUs (Intel Xeon).", "r²SCAN+U+SOC single point with density of states (10 atoms, 196 k-points, 1,568-point k-mesh for the density of states): 22 s on 16 vCPUs (AMD EPYC).", "Together these used 1.8 vCPU-hours."]}}